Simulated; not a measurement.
{"formula": "La3ZrPd12", "space_group": "P4/mmm", "property": "relaxed structure and formation energy", "method": {"name": "r²SCAN", "program": "dft", "known_error": "On alloys and other crystals with few anions or none in our tests, it missed measured formation enthalpies by 0.05 eV per atom and volumes by 1.5% on average. Its competing phases and elements may have used any of our builds. Put on one zero, their energies agreed within 0.13 meV per atom in nine of ten, but about one magnetic run in fifty ended in another state."}, "notes": ["A learned potential took the relaxation's first steps, and DFT finished it. No distortion of lower symmetry was looked for, except any that an order of spins or orbitals brings, so the crystal may be unstable against one.", "The hull is built from a list of measured and predicted phases of these elements, in the same method. Most of those were relaxed by a learned potential and then loosely by DFT, which in a few left the potential's cell as it was.", "In our tests the cohesive energies of 22 transition metals missed by 0.4 eV per atom on average, and a compound carries its elements' errors in proportion.", "The states at the Fermi level are averaged over about 0.1 eV.", "A label such as La1 counts that element's sites, in the structure's order.", "Our list of phases has no other structure of this formula, so none was compared."], "structure": {"cell": {"a": 4.148, "c": 16.617}, "sites": [["La", "1a", 0, 0, 0], ["La", "2g", 0, 0, 0.2544], ["Zr", "1b", 0, 0, 0.5], ["Pd", "1c", 0.5, 0.5, 0], ["Pd", "1d", 0.5, 0.5, 0.5], ["Pd", "2h", 0.5, 0.5, 0.2577], ["Pd", "4i", 0, 0.5, 0.1284], ["Pd", "4i", 0, 0.5, 0.3866]], "relaxed_in": "r²SCAN", "before_relaxation": {"source": "a calculated one from the Alexandria database", "space_group": "P4/mmm", "cell": {"a": 4.183, "c": 16.714}, "sites": [["La", "1a", 0, 0, 0], ["La", "2g", 0, 0, 0.2546], ["Zr", "1b", 0, 0, 0.5], ["Pd", "1c", 0.5, 0.5, 0], ["Pd", "1d", 0.5, 0.5, 0.5], ["Pd", "2h", 0.5, 0.5, 0.2573], ["Pd", "4i", 0, 0.5, 0.1283], ["Pd", "4i", 0, 0.5, 0.3859]]}}, "values": {"formation_energy_eV_per_atom": -0.822, "energy_above_hull_meV_per_atom": 5, "cohesive_energy_eV_per_atom": 4.99, "band_gap_eV": 0.0, "states_at_fermi_level_per_eV_per_atom": 0.21, "unenhanced_sommerfeld_coefficient_mJ_per_K2_per_mol_of_atoms": 0.5, "density_g_per_cm3": 10.37, "volume_Å3_per_atom": 17.87, "magnetic_order": "none", "dimensions_of_bonding": 3, "is_polar": false, "nearest_neighbours_Å": {"Pd–Pd": 2.8, "Zr–Pd": 2.8, "La–Pd": 2.93}, "neighbours": {"La1 and La2": "12 Pd at 2.93 to 3.02 Å [cuboctahedron]", "Zr": "12 Pd (8 at 2.80 and 4 at 2.93 Å) [cuboctahedron]", "Pd1 and Pd3": "4 La at 2.93 Å and 8 Pd at 2.98 to 2.99 Å [cuboctahedron]", "Pd2": "8 Pd at 2.80 Å and 4 Zr at 2.93 Å [cuboctahedron]", "Pd4": "8 Pd (4 at 2.93, 2 at 2.98 and 2 at 2.99 Å) and 4 La (2 at 2.95 and 2 at 2.98 Å) [cuboctahedron]", "Pd5": "2 Zr at 2.80 Å, 8 Pd (2 at 2.80, 4 at 2.93 and 2 at 2.98 Å) and 2 La at 3.02 Å [cuboctahedron]"}, "lowest_mixture_of_other_formulas": [{"formula": "LaPd3", "space_group": "Pm-3m", "share_of_atoms": 0.75, "formation_energy_eV_per_atom": -0.82, "structure_is_from": "the Materials Project"}, {"formula": "ZrPd3", "space_group": "P6_3/mmc", "share_of_atoms": 0.25, "formation_energy_eV_per_atom": -0.847, "structure_is_from": "the Materials Project"}], "energy_above_that_mixture_meV_per_atom": 5}, "notes_on_the_results": {"notes": ["The formation energy is relative to double hcp La, ω-Zr (lower in r²SCAN than its usual form) and fcc Pd (ferromagnetic in r²SCAN, unlike the real metal; the moments lower that metal by about 10 meV per Pd atom).", "The relaxed crystal is itself among the listed phases, one from Alexandria.", "No lower state came from starting with parallel spins."]}, "run_times": {"relaxation_and_ground_state": ["The learned potential PET-MAD, first guess at the structure, which DFT may not use (16 atoms): 15 s on 4 vCPUs (Intel Xeon).", "r²SCAN single point, 4 runs (16 atoms): from 11 s (32 k-points, spin-polarised) to 28 s (144 k-points, spin-polarised, light settings) on 4 vCPUs (AMD EPYC), summing to 78 s.", "r²SCAN single point (16 atoms, 768 k-points): 21 s on 16 vCPUs (AMD EPYC).", "r²SCAN relaxation (16 atoms, 243 k-points, 5 steps): 20 s on 16 vCPUs (AMD EPYC).", "r²SCAN single point with band energies (16 atoms, 196 k-points, bands at 102 k-points): 20 s on 16 vCPUs (AMD EPYC).", "Together these used 22 vCPU-minutes."]}}